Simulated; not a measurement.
{"film": "amorphous In–Ga–Zn oxide (In:Ga:Zn = 1:1:2)", "defect": "one added O", "series": "Added O atoms in amorphous In–Ga–Zn oxide (In:Ga:Zn = 1:1:2), from site to site", "method": "Plane-wave PAW DFT in our DFT code, at the one k-point (¼, ¼, ¼) and at the film's own fixed lattice. r²SCAN found the structures, with the middle of a smooth cutoff at 330 eV in the searches and then at 540 eV. HSE06, DD-PBE0 and HISS are single points at those structures, at 510 eV. DD-PBE0 has 1/ε∞ = 0.28 of exact exchange, by the film's calculated ε∞, and HISS is a double range-separated hybrid. An even number of electrons was relaxed without spin, and then tested for a lower magnetic state in r²SCAN, but in the hybrids only at a peroxide's saddles with a narrow gap. \"HSE06, relaxed\" is no single point, but has each structure converged again in HSE06. At each charge DFT relaxed starting structures about the site. Where a first round of those gave a form of the wanted sort, with an even number of electrons, a learned potential proposed more. The lowest form of that sort was taken, which needn't be the lowest in the cell. Where hops were searched, it then settled, step by step, into any lower minimum that it reaches with its charge kept, either over less than 0.2 eV or, if that minimum is no hop away, by a way no higher than its lowest hop. The film wasn't annealed about it. At −2 the added O is an oxide ion like the rest, and is taken to be the one that is left over when all O are matched to the perfect film's sites by the least movement. At 0 two O are bonded, as a peroxide. The first starts lay within about 3.5 Å of the chosen O, and were followed wherever they relaxed to. The charge −1, which has one hole within 4.2 Å of the added O, was searched from their forms. A single hole counts as trapped if two atoms have at least 0.45 of its spin in r²SCAN, by Hirshfeld's moments. r²SCAN tends to spread a hole, and to distort the film too little about it. It may find none where a hybrid would, and the hybrids' single points may bind one too weakly. That, or a missed form, would make the correlation energy U too low. So a hole was also relaxed in HSE06 directly, with the metals pushed back from one O near the defect, and the spin set there. It began from r²SCAN's lowest minimum, or from the form with no hole, and r²SCAN's starts may include its result. In \"HSE06, relaxed\", levels and comparisons between sites take the lower of the two forms, unless that hole went over 4.2 Å away. Where it's over 0.1 eV the lower, those comparisons leave out the other methods' values that involve this charge, as a film's means always do. They leave out those values in every method where HSE06's hole didn't stay at the defect, and r²SCAN's lies over 0.2 eV above one that spread or went elsewhere. A formation energy has the Fermi level at the same method's conduction edge, counts O from ½O₂ at rest, and has Kumagai and Oba's correction for a charge's images. A level (q/q′) is the Fermi level at which those charges' lowest forms tie. Unless they say otherwise, levels are counted from the same method's conduction edge in the perfect cell, with its atoms at rest, so a positive one is in the band. The valence edge is that cell's highest filled level, and a level under it means that the holes would rather be in the band. Two charges' forms may lie at different places, and what is calculated from both then includes the energy of that move. The edges are from a 2×2×2 mesh through Γ. Electrons that spread over more than a quarter of the atoms are the band's, and give no value. Atoms' charges and spins, lengths and harmonic wavenumbers are r²SCAN's, the last with all but the defect's own atoms held. A free energy adds the ideal gases, those atoms' modes and an O₂'s spin states, less the chosen O's three modes for each O of the film that those atoms include or replace, and no other change in the film's vibrations or edges. To see whether the glass itself had relaxed, each of r²SCAN's forms was undone and relaxed, which can miss a gain. A form one hop away wasn't, and may include one. It's the end of a hop that was recorded, and others may end lower. In, Ga and Zn count as bonded to O, F or N within 2.65, 2.35 and 2.5 Å, and to Cl within 0.35 more. Two anions are bonded within 2.1 Å, or 2.3 with Cl. A metal's count of O leaves out an added O₂. Its bond to O is broken or made if it passes that length by 0.15 Å on both sides. Coordinates are in Å from the middle of the defect's anions, or from the O that has most of a lone hole, as are a form's distances to the chosen site and to other forms. The film's change leaves out any atom that is added or taken out, with its bonds.", "film's_making": "The film is modelled by 8 cubic, periodic and stoichiometric cells of 162 atoms, with no surface and no hydrogen of their own. A learned potential cooled each from a melt, at 30 K/ps from 1,900 to 700 K, at no pressure. Most compositions were cooled more slowly, but those like this one then tend to crystallise. r²SCAN relaxed the cells to zero pressure, though a cube keeps a shear stress of about 1 GPa, and aged them: it put a vacancy (neutral, and +2) or a proton at each O, or a hydride beside each metal atom, relaxed, undid that and relaxed again, and kept any form that was over 0.04 eV lower with no O–O or metal–metal bond. A wider search can still find lower ones. A sputtered or ALD film isn't made so, and its structure may differ.", "known_errors": "At 30 sites of ten such defects in three compositions, r²SCAN's search was repeated with up to twice the starts and other random shakes. Of their 55 forms, 51 kept their energy within 0.05 eV. The other four differed by 0.3 to 0.5 eV (20 to 35% of r²SCAN's mean gap), two each way, so a search can miss a lower form. In cells four times as large, relaxed again in r²SCAN at the lower cutoff and with no new search, 55 formation energies moved by 0.13 eV, and 39 levels by 0.12 (root mean squares; both about 9% of that gap). Those of charged added O, of two holes and of two trapped electrons moved by up to 0.5. At the same structures, 16 r²SCAN levels differed in VASP by 0.04 eV, and 47 formation energies by 0.08 (root mean squares; 3 and 6% of that gap). From each method's conduction edge, 27 two-electron levels of added O, and of N, F or Cl in an O's place, lay on average 0.60 eV higher in r²SCAN than in the RPA with G₀W₀'s edge, and 0.42 higher in HSE06 (20 and 14% of G₀W₀'s gap). DD-PBE0's and HISS's differed from the RPA's by 2 and 4% of it (root mean squares).", "lab_check": "No energy or level of this defect in an amorphous film was compared with a measurement, so those and their trends with composition are unchecked. We found no sound measured energy of a peroxide of In, Ga or Zn. In crystals, the enthalpies of making Li₂O₂, SrO₂ and BaO₂ from their metals' oxides and O₂ were compared with measured ones, at 298 K and with r²SCAN's harmonic modes. HSE06's were too high by 0.29 eV for each added O (a root mean square; 49% of their size), which misses our bar of 0.2 eV, DD-PBE0's by 49%, HISS's by 41% and r²SCAN's by 27%. HSE06's changes between metals were off by 17% of the measured changes, within our bar of 50%. HSE06's gap of amorphous InGaZnO₄ is 21% under measured ones, and DD-PBE0's and HISS's are 8 to 9% over.", "cell": {"atoms": "In18 Ga18 Zn36 O90", "side_Å": 12.81, "film's_density_g/cm³": 5.67}, "site": "cell 1, site 73, an O that was chosen at random, apart from its cell's others", "cell's_gap_eV": {"r²SCAN": 1.35, "HSE06": 2.51, "DD-PBE0": 3.5, "HISS": 3.42, "HSE06, relaxed": 2.56}, "calculated_static_permittivity_in_the_correction": 11.5, "charges": [{"charge": "0", "starting_structures": "45", "it_is": "a peroxide ion", "bonds": ["O–O at 1.485 Å"], "its_anions": [{"atom": "O", "its_metals_(and_how_many_O_each_has)": "Zn at 2.01 Å (4 O), In at 2.17 Å (6 O)", "Bader_charge_e": -0.7}, {"atom": "O", "its_metals_(and_how_many_O_each_has)": "Zn at 1.97 Å (4 O), In at 2.29 Å (6 O)", "Bader_charge_e": -0.72}], "from_the_chosen_site_Å": 3.14, "film's_change": {"furthest_move": "O by 0.89 Å", "move_over_0.5_Å": "2 O", "bonds_broken": "1 In–O and 2 Zn–O", "bonds_made": "1 In–O"}, "atoms_within_3.5_Å_xyz": "O 0.30 -0.62 0.26; O -0.30 0.62 -0.26; Zn -0.29 -1.97 -1.10; Zn 0.80 1.87 -1.32; In 2.33 -0.20 0.91; In -2.52 0.57 -0.82; O -2.24 -1.52 -1.53; O 0.91 -1.78 -2.51; O -3.00 -0.71 0.92; O 1.91 1.40 2.20; O 2.67 1.80 -0.35; O -2.45 2.03 0.84; Ga -0.84 3.12 0.77; Zn -2.43 0.63 2.20; O -0.77 3.09 -1.21; Zn 0.08 -1.45 3.15; O 1.85 -1.68 2.43", "its_own_atoms'_wavenumbers_cm⁻¹": [863, 507, 429, 280, 247, 203], "formation_energy_eV": {"r²SCAN": 0.38, "HSE06": 0.55, "DD-PBE0": 0.52, "HISS": 0.42, "HSE06, relaxed": 0.54}, "to_add_for_a_free_energy_eV": {"against": "0.2 bar of O₂"}}, {"charge": "−1", "starting_structures": "8, of which 2 spread the hole over many atoms", "its_anions": [{"atom": "O", "its_metals_(and_how_many_O_each_has)": "In at 2.14 Å (7 O), In at 2.17 Å (6 O), In at 2.44 Å (6 O)", "Bader_charge_e": -0.95, "spin": 0.55}], "atoms_with_at_least_0.1_of_the_hole's_spin": [{"atom": "O", "its_metals_(and_how_many_O_each_has)": "In at 2.14 Å (7 O), In at 2.17 Å (6 O), In at 2.44 Å (6 O)", "Bader_charge_e": -0.95, "spin": 0.55, "is_the_defect's_own_atom": true}, {"atom": "O", "its_metals_(and_how_many_O_each_has)": "Ga at 1.90 Å (4 O), In at 2.20 Å (5 O), In at 2.25 Å (7 O)", "Bader_charge_e": -1.11, "spin": 0.36, "from_the_first_Å": 2.31, "is_the_defect's_own_atom": false}], "from_the_chosen_site_Å": 4.54, "film's_change": {"furthest_move": "In by 2.23 Å", "move_over_0.5_Å": "1 In, 2 Zn and 2 O", "bonds_broken": "4 In–O and 2 Zn–O", "bonds_made": "2 In–O, 1 Ga–O and 3 Zn–O"}, "atoms_within_3.5_Å_xyz": "O 0.00 0.00 0.00; In 1.25 -0.71 1.58; In -1.12 -1.75 -0.64; O 2.17 -0.64 -0.48; In 0.18 2.30 0.79; Zn -2.12 1.07 -1.10; O -2.65 -0.50 0.15; O -0.14 1.15 2.55; O 2.19 1.33 1.36; O -1.02 0.93 -2.66; O -0.70 -2.36 1.77; Ga 2.79 1.15 -0.43; O 1.55 2.40 -1.13; O -1.56 2.77 -0.32; O 0.53 -3.15 -0.82", "formation_energy_eV": {"r²SCAN": -0.3, "HSE06": -0.05, "DD-PBE0": -0.45, "HISS": -0.3, "HSE06, relaxed": -0.12}, "of_which_the_images'_correction_in_r²SCAN_eV": 0.1, "the_hole_as_it_relaxed_in_HSE06_directly,_with_that_method's_lengths_and_spins": {"its_anions": [{"atom": "O", "its_metals_(and_how_many_O_each_has)": "In at 2.13 Å (7 O), In at 2.17 Å (6 O), In at 2.54 Å (6 O)", "spin": 0.64}], "atoms_with_at_least_0.1_of_the_hole's_spin": [{"atom": "O", "its_metals_(and_how_many_O_each_has)": "In at 2.13 Å (7 O), In at 2.17 Å (6 O), In at 2.54 Å (6 O)", "spin": 0.64, "is_the_defect's_own_atom": true}, {"atom": "O", "its_metals_(and_how_many_O_each_has)": "Ga at 1.86 Å (4 O), In at 2.18 Å (5 O), In at 2.26 Å (7 O)", "spin": 0.3, "from_the_first_Å": 2.25, "is_the_defect's_own_atom": false}], "from_the_chosen_site_Å": 4.55, "from_the_other_charges'_forms_Å": {"0": 3.4, "−2": 0.2}, "film's_change": {"furthest_move": "In by 2.21 Å", "move_over_0.5_Å": "1 In, 2 Zn and 2 O", "bonds_broken": "4 In–O and 2 Zn–O", "bonds_made": "2 In–O, 1 Ga–O and 3 Zn–O"}, "formation_energy_eV": {"HSE06, relaxed": -0.12}}}, {"charge": "−2", "starting_structures": "48", "it_is": "an oxide ion", "its_anions": [{"atom": "O", "its_metals_(and_how_many_O_each_has)": "In at 2.09 Å (5 O), In at 2.11 Å (6 O), In at 2.24 Å (6 O)", "Bader_charge_e": -1.27}], "from_the_chosen_site_Å": 4.65, "film's_change": {"furthest_move": "In by 2.38 Å", "move_over_0.5_Å": "2 In, 3 O and 2 Zn", "bonds_broken": "6 In–O and 2 Zn–O", "bonds_made": "3 In–O, 2 Ga–O and 4 Zn–O"}, "atoms_within_3.5_Å_xyz": "O 0.00 0.00 0.00; In 1.39 -0.71 1.40; In -1.10 -1.67 -0.66; In 0.03 2.15 0.65; Zn -2.26 1.02 -1.23; O 2.07 1.42 1.29; O -2.80 -0.53 0.00; O -0.28 1.33 2.55; O 2.86 -0.66 -0.20; O -0.87 -2.42 1.66; O 1.53 2.37 -1.26; O -1.09 0.92 -2.75; Ga 2.87 1.24 -0.46; O -1.71 2.74 -0.48; O 0.56 -3.09 -0.93", "its_own_atoms'_wavenumbers_cm⁻¹": [530, 429, 259], "highest_filled_Kohn–Sham_level,_where_it's_over_the_valence_edge_and_lies_at_the_defect,_from_the_conduction_edge_eV": {"HSE06": -2.07, "DD-PBE0": -3.06, "HSE06, relaxed": -2.1}, "formation_energy_eV": {"r²SCAN": -1.18, "HSE06": -1.29, "DD-PBE0": -2.12, "HISS": -1.99, "HSE06, relaxed": -1.37}, "of_which_the_images'_correction_in_r²SCAN_eV": 0.43, "to_add_for_a_free_energy_eV": {"against": "0.2 bar of O₂"}}], "between_the_charges'_forms_in_r²SCAN_Å": {"0 and −1": 3.3, "0 and −2": 3.3, "−1 and −2": 0.1}, "levels_from_the_conduction_edge_eV": {"(0/−2)": {"r²SCAN": -0.78, "HSE06": -0.92, "DD-PBE0": -1.32, "HISS": -1.21, "HSE06, relaxed": -0.95}, "(0/−1)": {"r²SCAN": -0.68, "HSE06": -0.6, "DD-PBE0": -0.98, "HISS": -0.72, "HSE06, relaxed": -0.66}, "(−1/−2)": {"r²SCAN": -0.88, "HSE06": -1.24, "DD-PBE0": -1.67, "HISS": -1.69, "HSE06, relaxed": -1.25}}, "those_levels_over_the_valence_edge_eV": {"(0/−2)": {"r²SCAN": 0.57, "HSE06": 1.59, "DD-PBE0": 2.18, "HISS": 2.21, "HSE06, relaxed": 1.61}, "(0/−1)": {"r²SCAN": 0.67, "HSE06": 1.91, "DD-PBE0": 2.52, "HISS": 2.7, "HSE06, relaxed": 1.91}, "(−1/−2)": {"r²SCAN": 0.47, "HSE06": 1.27, "DD-PBE0": 1.83, "HISS": 1.73, "HSE06, relaxed": 1.32}}, "correlation_energy_U,_the_second_electron's_level_less_the_first's_eV": {"r²SCAN": -0.2, "HSE06": -0.64, "DD-PBE0": -0.69, "HISS": -0.97, "HSE06, relaxed": -0.59}, "stablest_of_these_charges_at_the_conduction_edge,_before_any_hop": {"r²SCAN": "−2", "HSE06": "−2", "DD-PBE0": "−2", "HISS": "−2", "HSE06, relaxed": "−2"}, "those_methods_agree_on_it": true, "notes": ["At charge −1, the film doesn't go back once the defect is undone, but in r²SCAN stays 0.11 eV over where it began.", "At charge −2, the film doesn't go back once the defect is undone, but in r²SCAN stays 0.09 eV over where it began."], "note_on_the_runs": "A run of rough relaxations has up to four, with the time of all and the steps of the longest.", "run_times": ["rough r²SCAN relaxations of a search, in our DFT code, 37 runs (162 to 163 atoms): 77 to 1,323 s each on 4 vCPUs (AMD EPYC, Intel Xeon).", "relaxations with a learned potential, and not DFT, 2 runs (163 atoms): 6 to 9 s each on one shared H100.", "r²SCAN relaxation and single point, in our DFT code, 5 runs (162 to 163 atoms): 212 to 665 s each on 8 vCPUs (AMD EPYC, Intel Xeon).", "single points in HSE06, DD-PBE0, HISS, with the search for lower states, in our DFT code, 3 runs (163 atoms): 39 to 133 s each on one H100.", "HSE06 relaxation and single point, in our DFT code, 4 runs (163 atoms): 24 to 55 s each on one H100.", "r²SCAN force constants by finite differences, in our DFT code, 3 runs (162 to 163 atoms): 216 to 1,174 s each on 8 vCPUs (AMD EPYC, Intel Xeon).", "the molecule O₂ in each method, in our DFT code (2 atoms): 54 s on one H200.", "rough r²SCAN relaxations of a search, in our DFT code (162 atoms): 8 s on one H200.", "r²SCAN relaxation and single point, in our DFT code (162 atoms): 14 s on one H200.", "single points in HSE06, DD-PBE0, HISS, with the search for lower states, in our DFT code (162 atoms): 40 s on one H200.", "HSE06 relaxation and single point, in our DFT code (162 atoms): 21 s on one H200.", "single points in r²SCAN, HSE06, DD-PBE0, HISS, with the search for lower states, in our DFT code (162 atoms): 114 s on one H200.", "single points in HSE06, with the search for lower states, in our DFT code (162 atoms): 39 s on one H200."]}